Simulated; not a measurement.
{"formula": "Ra2MgBi2", "space_group": "Ibam", "property": "relaxed structure and formation energy", "method": {"name": "r²SCAN+rVV10", "program": "our DFT code", "known_error": "On compounds with a large volume per atom in our tests, it missed measured formation enthalpies by 0.06 eV per atom and volumes by 1.7% on average."}, "notes": ["A learned potential took the relaxation's first steps, and DFT finished it. No distortion of lower symmetry was looked for, except any that an order of spins or orbitals brings, so the crystal may be unstable against one.", "The values with spin–orbit coupling rest on a further run, with no atom moved. All the others leave it out. In our tests on six compounds, our DFT code and VASP differed by 0.01 eV per atom on average in the coupling's effect on the formation energy.", "The hull is built from a list of measured and predicted phases of these elements, in the same method. Most of those were relaxed by a learned potential and then loosely by DFT, which in a few left the potential's cell as it was.", "Without spin–orbit coupling, which lowers free atoms of Tl, Pb, Bi and Po, the cohesive energy is too high.", "The formation energy is relative to bcc Ra, hcp Mg and rhombohedral Bi.", "Our list of phases has no other structure of this formula, so none was compared.", "Nearly all the compounds of Ra from which the hull is built are copies of like elements' compounds, so a missing competing phase is likelier than usual.", "Radium has no stable isotope, so this crystal is radioactive.", "Its two gaps alone don't show whether spin–orbit coupling has inverted the bands.", "Without spin–orbit coupling, the gap in r²SCAN+rVV10 of a compound of Pb, Bi or Po can be far wider than the real one, as it is in PbTe and Bi₂Te₃.", "With spin–orbit coupling a gap in r²SCAN+rVV10 is usually too narrow, unless the bands are inverted, so it needn't be nearer the real one than the gap without."], "values": {"formation_energy_eV_per_atom": -0.937, "energy_above_hull_meV_per_atom": 0, "cohesive_energy_eV_per_atom": 2.99, "band_gap_eV": 0.88, "gap_is_direct": false, "least_direct_gap_eV": 0.95, "density_g_per_cm3": 7.12, "volume_Å3_per_atom": 41.74, "magnetic_order": "none", "formation_energy_with_spin_orbit_eV_per_atom": -0.923, "band_gap_with_spin_orbit_eV": 0.48, "least_direct_gap_with_spin_orbit_eV": 0.48, "dimensions_of_bonding": 3, "is_polar": false, "nearest_neighbours_Å": {"Mg–Bi": 2.95, "Ra–Mg": 3.66}, "neighbours": {"Ra": "2 Mg at 3.66 Å and 6 Bi at 3.68 to 4.03 Å", "Mg": "4 Bi at 2.95 Å, 2 Mg at 3.65 Å and 4 Ra at 3.66 Å", "Bi": "2 Mg at 2.95 Å (76° apart) and 6 Ra at 3.68 to 4.03 Å"}, "lowest_mixture_of_other_formulas": [{"formula": "Ra3Bi2", "space_group": "I-42d", "share_of_atoms": 0.5, "formation_energy_eV_per_atom": -1.041, "structure_is_by_analogy": true}, {"formula": "RaMg2Bi2", "space_group": "P-3m1", "share_of_atoms": 0.5, "formation_energy_eV_per_atom": -0.738, "structure_is_by_analogy": true}], "energy_above_that_mixture_meV_per_atom": -47}, "structure": {"cell": {"a": 7.684, "b": 14.893, "c": 7.295}, "sites": [["Ra", "8j", 0.1893, 0.3592, 0], ["Mg", "4a", 0, 0, 0.25], ["Bi", "8j", 0.2103, 0.1122, 0]], "relaxed_in": "r²SCAN+rVV10", "before_relaxation": {"source": "a guess, made by putting other elements into another crystal's structure, with its cell estimated from like compounds, by learned potentials and a fit to DFT's volumes", "space_group": "Ibam", "cell": {"a": 8.004, "b": 14.847, "c": 7.47}, "sites": [["Ra", "8j", 0.1775, 0.3592, 0], ["Mg", "4a", 0, 0, 0.25], ["Bi", "8j", 0.2076, 0.1114, 0]]}}, "notes_on_the_results": {"notes": ["The relaxed crystal is itself among the listed phases, one built by analogy with a form of Ba₂ZnBi₂.", "No moments survive from a start with parallel spins.", "The band gap is indirect, from the zone-boundary point k = (0, 1, 0) to Γ. The least direct gap lies at the zone-boundary point k = (0, 1, 0). Here k is in the reciprocal axes of the conventional cell."]}, "run_times": {"relaxation_and_ground_state": ["The learned potential PET-MAD, first guess at the structure, which DFT may not use (10 atoms): 11 s on 4 vCPUs (Intel Xeon).", "Our DFT code, r²SCAN+rVV10 single point, 2 runs (10 atoms): 33 s (32 k-points) and 71 s (3×3×3 k-mesh, spin-polarised) on 4 vCPUs (Intel Xeon).", "Our DFT code, r²SCAN+rVV10 relaxation, 2 runs (10 atoms): 34 s (96 k-points, 2 steps) and 2.6 min (48 k-points, 10 steps) on 16 vCPUs (Intel Xeon).", "Our DFT code, r²SCAN+rVV10 single point with band energies (10 atoms, 72 k-points, bands at 76 k-points): 24 s on 16 vCPUs (Intel Xeon).", "Our DFT code, r²SCAN+rVV10 single point with band energies (10 atoms, 72 k-points, bands at 15 k-points): 54 s on 4 vCPUs (Intel Xeon).", "Our DFT code, r²SCAN+rVV10+SOC single point with band energies, 2 runs (10 atoms, 32 k-points): 59 s (bands at 9 k-points) and 7.7 min (with a search for the band edges over many further k-points) on 16 vCPUs (Intel Xeon).", "Together these used 3.5 vCPU-hours."]}}